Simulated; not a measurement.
{"subject": "Segregation of C as an interstitial to the Σ3 (111)[1-10] symmetric tilt boundary of NiSi2 (fluorite)", "series": ["Guests as interstitials at the Σ3 (111)[1-10] symmetric tilt boundary of NiSi2 (fluorite), in which the guest changes", "C as an interstitial at the grain boundaries of NiSi2 (fluorite), in which the boundary changes"], "method": "Plane-wave PAW r²SCAN, at a cutoff of 480 eV, with no spin–orbit coupling, zero-point energy or entropy. The periodic cell has 210 sites and one guest for every 0.88 nm² of the boundary, 10.1 Å from its images. Its size is fixed, and its second boundary, whose atoms are held, is 16.4 Å away. The learned potential PET-MAD proposed forms at the boundary from 46 starts. r²SCAN relaxed 7 of those forms, mostly the likeliest to be lowest. The perfect crystal, in a cell of 96 sites, was searched likewise. One of the forms at the boundary came instead from our search for this guest's hops. Throughout, the perfect crystal included, the guest is an added atom. It may prefer another sort of site, which isn't compared here. A guest beside a vacancy wasn't tried, and a large one may lie lower there. Relaxations ran to 0.015 eV/Å, looser than the program's default, on 4 k-points with a Gaussian smearing of 0.25 eV. Each energy is a single point on 21 k-points, at a smearing of 0.15 eV, with a search for lower electronic states, extrapolated to no smearing. In those the program solves a few k-points and interpolates to the rest, which isn't its default, and the search's trials take a coarser mesh. The other cells' meshes are about as dense. The other methods are such single points on r²SCAN's lowest structures, scaled to their own volume of NiSi2: PBEsol (390 eV, lengths × 1.0007) and RPBE (390 eV, lengths × 1.0174). Neighbours are an element's atoms up to 1.25 times as far as its nearest. A segregation energy is a form's energy less that of the guest's lowest form in the perfect crystal, so a negative one means that the boundary binds it. Whether the guest would dissolve or precipitate isn't tested.", "known_errors": "In our tests on 6 cases in conducting compounds, twice the area moved the lowest segregation energy by 0.03 eV on average (3% of the mean size, and at most 0.05 eV), and the change in the work of separation by 0.02 eV on average (2% of the mean size, and at most 0.03 eV). Harder searches on other potentials found a form over 0.05 eV lower, in the bulk or at the boundary, in 1 of 20 random cases, and on the faces in 1 of 20. The wider cells were of NiAl, RuAl and TiN, the searches were in those, ZrN and TaN, and neither had a silicide or an antisite. An added guest in a conducting compound has many forms. ", "lab_check": "Too few measurements could be compared to pass or fail our segregation energies in conducting compounds. Against the only one, a loosely measured free energy in NiAl, r²SCAN bound the guest too strongly, by 438% of the measured size.", "clean_boundary": {"method": "r²SCAN", "crystal": "fluorite", "sigma": 3, "disorientation_deg": 60.0, "energy_J_m2": 0.639, "excess_volume_A": 0.82, "work_of_separation_J_m2": 1.59, "roomiest_hole_radius_A": 2.51, "roomiest_hole_radius_in_the_bulk_A": 2.33, "repeat_in_coincidence_cells": 1, "found_by": "A search of 7,980 trials on interatomic potentials, ranked by the learned PET-MAD, varied the grains' slide, the boundary's number of atoms and its repeat, at the crystal's composition. r²SCAN relaxed the lowest candidates, and this is the lowest of those that ended soundly, or the simplest that ties with it."}, "in_the_perfect_crystal": [{"form": "interstitial", "r²SCAN": {"nearest_site_of_the_clean_cell_A": 1.33, "guest_to_neighbours_A": {"Si": [1.78, 1.85, 1.86], "Ni": [1.91]}, "guest_Voronoi_volume_A3": 10.0, "largest_move_of_the_host_A": 0.53, "guest_Bader_charge_e": -2.5}}], "at_the_boundary": [{"form": "interstitial, on the plane", "such_places_per_nm2": 23.88, "r²SCAN": {"nearest_site_of_the_clean_cell_A": 1.62, "guest_to_neighbours_A": {"Si": [1.88, 1.88], "Ni": [2.11, 2.11]}, "guest_Voronoi_volume_A3": 12.3, "largest_move_of_the_host_A": 1.8, "guest_Bader_charge_e": -1.95, "segregation_energy_eV": -1.35}}, {"form": "interstitial, 1.3 Å from the plane", "such_places_per_nm2": 47.76, "r²SCAN": {"nearest_site_of_the_clean_cell_A": 1.5, "guest_to_neighbours_A": {"Si": [1.81, 1.88, 1.9], "Ni": [2.02, 2.1]}, "guest_Voronoi_volume_A3": 10.7, "largest_move_of_the_host_A": 0.87, "guest_Bader_charge_e": -2.44, "segregation_energy_eV": -0.7}}, {"form": "near a site of Ni, whose atom it has pushed into a hole, 2.3 Å from the plane", "such_places_per_nm2": 15.92, "r²SCAN": {"site_without_the_guest": {"neighbours": "7 Si at a mean 2.31 Å", "Voronoi_volume_A3": 12.6}, "guest_to_the_pushed_atom_A": 1.93, "guest_off_that_site_A": 0.64, "guest_to_neighbours_A": {"Ni": [1.93], "Si": [2.0, 2.0, 2.01, 2.02]}, "guest_Voronoi_volume_A3": 9.8, "largest_move_of_the_host_but_for_the_pushed_atom_A": 0.3, "guest_Bader_charge_e": -2.43, "segregation_energy_eV": -0.68}}, {"form": "interstitial, 1.5 Å from the plane", "such_places_per_nm2": 47.76, "r²SCAN": {"nearest_site_of_the_clean_cell_A": 1.16, "guest_to_neighbours_A": {"Si": [1.75, 1.8], "Ni": [1.93, 1.94]}, "guest_Voronoi_volume_A3": 12.5, "largest_move_of_the_host_A": 0.62, "guest_Bader_charge_e": -2.09, "segregation_energy_eV": -0.61}}, {"form": "interstitial, 3.5 Å from the plane", "such_places_per_nm2": 47.76, "r²SCAN": {"nearest_site_of_the_clean_cell_A": 1.1, "guest_to_neighbours_A": {"Si": [1.82, 1.94, 1.95], "Ni": [1.96, 2.28]}, "guest_Voronoi_volume_A3": 10.7, "largest_move_of_the_host_A": 0.79, "guest_Bader_charge_e": -2.21, "segregation_energy_eV": -0.48}}, {"form": "near a site of Ni, whose atom it has pushed into a hole, 2.9 Å from the plane", "such_places_per_nm2": 15.92, "r²SCAN": {"site_without_the_guest": {"neighbours": "7 Si at a mean 2.31 Å", "Voronoi_volume_A3": 12.6}, "guest_to_the_pushed_atom_A": 2.72, "guest_off_that_site_A": 0.85, "guest_to_neighbours_A": {"Si": [1.8, 1.94, 1.94, 1.94]}, "guest_Voronoi_volume_A3": 11.7, "largest_move_of_the_host_but_for_the_pushed_atom_A": 0.77, "guest_Bader_charge_e": -2.66, "segregation_energy_eV": -0.47}}], "lowest_form": {"segregation_energy_eV": {"r²SCAN": -1.35, "PBEsol": -1.55, "RPBE": -1.21}, "agreement": "The methods agree on the sign. In r²SCAN, PBEsol and RPBE the boundary binds the guest. They span 0.34 eV, or 22% of the largest."}, "cohesion": {"method": "The cell is parted at the weakest cut that was found for the clean boundary (others may be as weak) by 13 Å of vacuum, with a dipole correction, and relaxed. The change in the work of separation is the guest's energy on the faces less that in its lowest form at the boundary (Rice and Wang's measure), so a positive one strengthens it and a negative one embrittles it. This is ideal brittle parting, with no plasticity, and it matters only as far as the guest gathers there. r²SCAN relaxed 4 of the potential's forms on the faces.", "lab_check": "Too few measurements could be compared to pass or fail our changes to cohesion in conducting compounds. r²SCAN had the right sign for 0 of 2 guests that mechanical tests find to strengthen NiAl's boundaries, or for 2 of 2 with the guest left where the cut finds it. No other compound was checked.", "with_the_guest_in_its_lowest_form_on_or_just_under_either_face": {"form": "added, 0.8 Å beyond the outermost plane of a face that ends in Si", "r²SCAN": {"guest_to_neighbours_A": {"Si": [1.96, 1.96, 1.96], "Ni": [2.02]}, "largest_move_of_the_host_A": 0.47, "guest_Bader_charge_e": -2.09, "change_in_work_function_eV": 0.22, "segregation_energy_eV": -1.34}, "change_in_work_of_separation_eV_per_guest": {"r²SCAN": 0.01, "PBEsol": 0.35, "RPBE": 0.07}, "at_this_coverage": {"r²SCAN": {"J_m2": 0.0, "percent_of_the_clean_work": 0.1}}, "agreement": "In PBEsol and RPBE it raises the work of separation of the boundary. In r²SCAN the value is within 0.05 eV of zero. They span 0.34 eV, or 97% of the largest."}, "with_the_guest_left_where_that_cut_finds_it": "the same form"}, "structure": {"about": "The lowest form at the boundary, relaxed in r²SCAN, in Å, from the guest outwards. The boundary is normal to z.", "cell": [[9.521, -3.298, 0.0], [7.617, 6.597, 0.0], [0.0, 0.0, 32.734]], "atoms": "C 0.00 0.00 0.00; Si 1.29 1.36 0.00; Si -1.30 1.36 0.00; Ni -0.02 -1.05 -1.84; Ni -0.02 -1.05 1.84; Si 1.93 -2.23 1.19; Si 1.93 -2.23 -1.19; Si -1.97 -2.22 1.20; Si -1.97 -2.22 -1.20; Si 1.87 -0.01 2.69; Si 1.86 -0.01 -2.69; Si -1.91 -0.01 2.69; Si -1.92 -0.02 -2.69; Ni 1.93 2.18 -2.01; Ni 1.93 2.18 2.01; Ni -1.97 2.17 2.00; Ni -1.97 2.16 -2.00; Si 3.82 1.04 -1.21; Si 3.83 1.04 1.20; Si -0.02 3.22 2.61; Si -0.03 3.22 -2.61; Si -0.02 -3.26 2.57; Si -0.02 -3.26 -2.57; Si -3.87 1.04 1.20; Si -3.88 1.04 -1.20; Si -0.02 -1.09 4.16; Si -0.02 -1.09 -4.16; Ni 3.79 -1.12 -2.09; Ni 3.79 -1.12 2.09; Ni -3.83 -1.12 2.09; Ni -3.84 -1.12 -2.10; Si 1.88 2.17 -4.26; Si 1.88 2.17 4.26; Si -1.92 2.17 4.26; Si -1.92 2.17 -4.26; Ni 1.87 -0.03 5.10; Ni 1.87 -0.03 -5.10; Ni -1.91 -0.03 5.10; Ni -1.91 -0.03 -5.10; Si 3.79 3.28 -2.68; Si 3.79 3.28 2.68; Si 3.78 -1.12 -4.32; Si 3.79 -1.12 4.31; Si -3.82 -1.12 4.32; Si -3.82 -1.12 -4.32; Si -0.02 1.08 5.83; Si -0.02 1.07 -5.83; Ni -0.02 -3.28 5.03; Ni -0.03 -3.28 -5.03; Ni -0.02 3.27 5.08; Ni -0.03 3.27 -5.08; Si -5.73 -2.20 1.20; Si -5.73 -2.20 -1.20; Si 5.69 -0.02 -2.68; Si 5.70 -0.02 2.68; Si -5.75 -0.03 2.68; Si -5.75 -0.03 -2.69; Ni 5.69 2.18 -2.07; Ni 5.69 2.19 2.07; Si 1.88 -2.22 5.82; Si 1.88 -2.22 -5.82; Si -1.92 -2.22 5.82; Si -1.93 -2.22 -5.82; Si 3.78 1.07 -5.83; Si 3.79 1.07 5.82; Si -3.82 1.08 5.82; Si -3.82 1.08 -5.83; Ni 3.78 3.27 -5.10; Ni 3.78 3.27 5.10; Si 5.68 2.18 -4.30; Si 5.69 2.18 4.30; Si 1.88 -0.02 7.40; Si 1.87 -0.02 -7.40; Ni 5.70 -0.02 -5.10; Si -1.91 -0.02 7.40; Ni 5.70 -0.02 5.10; Si -1.92 -0.02 -7.40; Ni -5.73 -0.02 5.11; Ni -5.74 -0.02 -5.11; Si 7.60 1.08 -1.20; Si 7.60 1.08 1.20; Ni -7.65 -1.13 2.07; Ni -7.65 -1.13 -2.07; Si -0.02 -3.30 7.37; Si -0.02 -3.30 -7.37; Si -0.02 3.27 7.39; Si -0.02 3.27 -7.39; Ni -0.02 1.08 8.18; Ni -0.02 1.08 -8.19; Si -5.74 -2.23 5.82; Si -5.74 -2.23 -5.82; Ni 1.88 -2.22 8.17; Ni 1.88 -2.22 -8.17; Ni -1.92 -2.22 8.17; Ni -1.92 -2.22 -8.17; Si -7.64 -1.13 4.29; Si -7.64 -1.13 -4.29; Si 3.79 3.28 7.41; Si 3.79 3.28 -7.41; Si -0.02 -1.12 8.94; Si -0.03 -1.12 -8.94; Ni 3.78 1.07 8.17; Ni 3.78 1.07 -8.17; Ni -3.82 1.08 8.17; Ni -3.83 1.08 -8.17; Si 5.69 -0.02 7.40; Si 5.69 -0.02 -7.41; Si -5.73 -0.02 7.41; Si -5.74 -0.02 -7.41; Si 1.88 2.18 8.94; Si -1.92 2.19 8.93; Si 1.88 2.18 -8.94; Si -1.93 2.19 -8.93; Si 7.60 1.10 -5.80; Si 7.60 1.10 5.80; Si 3.79 -1.12 8.94; Si 3.79 -1.12 -8.94; Si -3.83 -1.12 8.94; Si -3.83 -1.12 -8.94; Ni -5.74 -2.22 8.17; Ni -5.74 -2.22 -8.17; Si -0.02 1.08 10.53; Si -0.02 1.09 -10.53; Si 5.69 2.18 8.93; Si 5.69 2.18 -8.94; Si 1.88 -2.22 10.52; Si 1.88 -2.21 -10.52; Si -1.93 -2.22 10.52; Si -1.93 -2.21 -10.52; Ni 7.60 1.09 8.14; Ni 7.60 1.09 -8.15; Si 3.79 1.08 10.52; Si 3.79 1.08 -10.52; Si -3.83 1.08 10.52; Si -3.83 1.08 -10.52; Ni -0.02 -1.11 11.25; Ni -0.02 -1.11 -11.25; Ni -1.93 2.19 11.24; Ni -1.93 2.19 -11.24; Ni 1.88 2.18 11.25; Ni 1.89 2.18 -11.25; Si -7.64 -1.12 8.94; Si -7.64 -1.12 -8.94; Ni 3.79 -1.12 11.25; Ni 3.79 -1.12 -11.25; Ni -3.83 -1.12 11.24; Ni -3.83 -1.11 -11.25; Si -5.74 -2.22 10.52; Si -5.74 -2.21 -10.53; Si 1.88 -0.02 12.05; Si 1.88 -0.02 -12.05; Si -1.93 -0.01 12.05; Si -1.93 -0.01 -12.05; Si -0.02 3.28 12.05; Si -0.02 3.28 -12.05; Si -0.02 -3.31 12.05; Si -0.02 -3.31 -12.05; Ni 5.69 2.18 11.24; Ni 5.69 2.18 -11.24; Si 7.60 1.09 10.51; Si 7.60 1.09 -10.51; Si 3.79 3.28 12.05; Si 3.79 3.28 -12.05; Si 5.69 -0.02 12.05; Si 5.69 -0.02 -12.05; Si -5.74 -0.02 12.05; Si -5.73 -0.02 -12.05; Ni -7.64 -1.12 11.25; Ni -7.64 -1.11 -11.25; Si -0.02 -1.11 13.71; Si -0.02 -1.10 -13.71; Si 1.88 2.19 13.71; Si -1.92 2.19 13.70; Si 1.89 2.19 -13.71; Si -1.92 2.20 -13.70; Si 3.79 -1.11 13.70; Si 3.79 -1.11 -13.70; Si -3.83 -1.11 13.70; Si -3.83 -1.10 -13.70; Ni 1.89 -0.01 14.28; Ni -1.92 0.00 14.28; Ni 1.89 -0.01 -14.28; Ni -1.92 0.00 -14.28; Ni -0.02 3.29 14.28; Ni -0.02 -3.30 14.28; Ni -0.02 3.29 -14.28; Ni -0.02 -3.30 -14.28; Si 5.69 2.19 13.70; Si 5.69 2.19 -13.70; Ni 3.79 3.29 14.28; Ni 3.79 3.29 -14.28; Si -0.02 1.09 15.17; Si -0.02 1.09 -15.17; Ni 5.69 -0.01 14.28; Ni 5.69 -0.01 -14.28; Ni -5.73 -0.01 14.28; Ni -5.73 -0.01 -14.28; Si 1.89 -2.21 15.17; Si 1.89 -2.21 -15.17; Si -1.92 -2.21 15.17; Si -1.92 -2.21 -15.17; Si 3.79 1.09 15.17; Si 3.79 1.09 -15.17; Si -3.83 1.09 15.17; Si -3.83 1.09 -15.17; Si -7.64 -1.11 13.70; Si -7.64 -1.11 -13.70; Si -5.73 -2.21 15.17; Si -5.73 -2.21 -15.17; Si 7.60 1.09 15.17; Si 7.60 1.09 -15.17"}, "run_times": ["relaxations with the learned potential PET-MAD, which propose the guest's sites, 4 runs (96 to 210 atoms): 238 to 452 s each on 16 vCPUs (AMD EPYC, Intel Xeon).", "r²SCAN relaxation, 3 runs (96 to 97 atoms): 52 to 149 s each on 8 vCPUs (AMD EPYC, Intel Xeon).", "r²SCAN single point, with a search for lower electronic states, in the DFT code, 2 runs (96 to 97 atoms): 416 to 447 s each on 8 vCPUs (AMD EPYC).", "PBEsol stresses of the perfect crystal, for its lattice, in the DFT code (3 atoms): 6 s on 16 vCPUs (AMD EPYC).", "PBEsol single point, with a search for lower electronic states, in the DFT code, 2 runs (96 to 97 atoms): 225 to 269 s each on 8 vCPUs (AMD EPYC, Intel Xeon).", "RPBE stresses of the perfect crystal, for its lattice, in the DFT code (3 atoms): 6 s on 16 vCPUs (AMD EPYC).", "RPBE single point, with a search for lower electronic states, in the DFT code, 2 runs (96 to 97 atoms): 223 to 258 s each on 8 vCPUs (AMD EPYC).", "r²SCAN relaxation, 7 runs (210 to 211 atoms): 12 to 25 s each on one H200.", "r²SCAN relaxation, 10 runs (210 to 211 atoms): 178 to 491 s each on 16 vCPUs (AMD EPYC, Intel Xeon).", "r²SCAN relaxation, 7 runs (210 to 211 atoms): 12 to 23 s each on one H100.", "r²SCAN single point, with a search for lower electronic states, in the DFT code, in which at least one calculation stopped for want of memory (210 atoms): 977 s on 16 vCPUs (AMD EPYC).", "r²SCAN single point, with a search for lower electronic states, in the DFT code, 2 runs (210 atoms): 56 to 86 s each on one H200.", "r²SCAN single point, with a search for lower electronic states, in the DFT code, 2 runs (211 atoms): 57 to 102 s each on one H100.", "r²SCAN single point, with a search for lower electronic states, in the DFT code, 5 runs (211 atoms): 1,075 to 1,642 s each on 16 vCPUs (AMD EPYC, Intel Xeon).", "PBEsol single point, with a search for lower electronic states, in the DFT code, 2 runs (211 atoms): 32 to 43 s each on one H100.", "PBEsol single point, with a search for lower electronic states, in the DFT code, 2 runs (210 atoms): 28 to 33 s each on one H200.", "RPBE single point, with a search for lower electronic states, in the DFT code, 2 runs (211 atoms): 31 to 38 s each on one H100.", "RPBE single point, with a search for lower electronic states, in the DFT code, 2 runs (210 atoms): 25 to 31 s each on one H200."]}